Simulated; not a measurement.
{"formula": "Ti4InSb", "space_group": "C2/m", "property": "plasma frequency and Fermi velocity", "method": {"name": "r²SCAN", "program": "The DFT code and BoltzTraP2 26.3.1", "known_error": "In our tests on 28 metals, its plasma frequencies missed the measured ones by 13% in the median and were mostly too high, most of all in the magnets Fe and FeSn, at 1.7 and 2.6 times the measured."}, "notes": ["BoltzTraP2 interpolated the bands from 4276 irreducible k-points. The sums over the Fermi surface are at 300 K, without spin–orbit coupling, averaged over magnetic domains. The plasma frequency is Drude's, unscreened. All electrons are taken to have one mean free path λ, which isn't calculated. Correlations that make electrons heavier are left out.", "These are the figures of the magnetic order that is given, and can change much with that order."], "caution": "The crystal's structure or ground state is in some doubt; see the notes after the results.", "values": {"plasma_frequency_eV": 2.39, "rms_fermi_velocity_1e5_m_per_s": 2.18, "resistivity_times_mean_free_path_1e-16_ohm_m2": 21.4, "lowest_plasma_frequency_eV": 1.89, "highest_plasma_frequency_eV": 3.03, "resistivity_times_mean_free_path_along_best_axis_1e-16_ohm_m2": 14.9, "resistivity_times_mean_free_path_along_worst_axis_1e-16_ohm_m2": 29.4}, "structure": {"cell": {"a": 9.786, "b": 3.629, "c": 6.589, "beta": 109.74}, "sites": [["Ti", "4i", 0.3289, 0, 0.1659], ["Ti", "4i", 0.3284, 0, 0.663], ["In", "2a", 0, 0, 0], ["Sb", "2c", 0, 0, 0.5]], "relaxed_in": "r²SCAN", "starting_structure": "a calculated one from the Alexandria database"}, "ground_state": {"method": "r²SCAN", "program": "dft", "energy_above_hull_meV_per_atom": 61, "magnetic_order": "antiferromagnetic"}, "notes_on_the_results": {"notes": ["The plasma frequency is 3.03 eV at 2° from c, 2.07 along b and 1.89 at 2° from the normal to the bc plane, with a root mean square of 2.39. On their own k-mesh, these sums have 0.84 states per eV and atom at the Fermi level.", "The resistivity times λ is 14.9 × 10⁻¹⁶ Ω m² at 2° from c, 25.4 along b and 29.4 at 2° from the normal to the bc plane, with a harmonic mean of 21.4.", "The remaining notes are on the crystal's structure and ground state.", "DFT often gives a metal weak moments that the real one lacks, so this one's may not be real.", "In its magnetic order, a distortion strains the crystal by up to 0.7%, which is averaged out in the structure that is given."]}, "run_times": {"this_property": ["r²SCAN single point with band energies, 13 runs (12 atoms, 432 k-points, spin-polarised): from 57 s (bands at 190 k-points) to 1.8 min (bands at 694 k-points) on 16 vCPUs (AMD EPYC), summing to 18 min.", "BoltzTraP2, band interpolation and Boltzmann transport, 3 runs (12 atoms, 16 bands): from 4 s (190 irreducible k-points) to 13 s (1,388 irreducible k-points) on 4 vCPUs (AMD EPYC), summing to 21 s.", "BoltzTraP2, band interpolation and Boltzmann transport (12 atoms, 16 bands, 4,276 irreducible k-points): 38 s on 32 vCPUs (AMD EPYC).", "Together these used 5.1 vCPU-hours."]}}